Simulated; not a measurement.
{"formula": "Co3Ga", "space_group": "Fm-3m", "property": "shifts of the vibrations at Γ with pressure", "method": {"name": "harmonic modes at Γ, from force constants by displacements in r²SCAN, in cells with 2% less and more volume, with the shape and atoms relaxed, in the same magnetic order", "program": "The DFT code, with our own scripts for the modes and their slopes", "known_error": "In our only test on a metal, Sb, the slope was nearly twice the measured one, while in 14 insulators without moments, half of 62 measured slopes, all under 10 cm⁻¹ per GPa, were met within 0.4."}, "notes": ["A Grüneisen parameter is −d ln ν/d ln V, and a slope is that times the frequency over the bulk modulus, both at zero pressure and 0 K.", "In our tests on 20 non-magnetic metals in r²SCAN, 1.5 times the k-points along each axis changed the highest line's Grüneisen parameter by 3% or less in 18, and by 10 and 14% in the other two.", "In our tests, two codes' Grüneisen parameters differed by up to 0.15 for lines above 170 cm⁻¹, and mostly by up to 0.4 for those from 90 to 150, and none under 90 was compared.", "The k-points can move a metal's low modes far: in our tests a denser mesh raised one by half in one metal, and made a large imaginary one real in another.", "The remaining notes are on the crystal's structure and ground state.", "r²SCAN puts the magnetic metals Cr, Fe and Co too low in energy beside many of their compounds, so one that has been made can seem unstable, most of all where that element is among its competing phases.", "r²SCAN can give a metal moments that are too large, or that the real one lacks, and can choose the wrong order."], "caution": "Some of these results are doubtful; see the notes after them.", "values": {"highest_mode_slope_cm-1_per_GPa": 2.7, "highest_mode_gruneisen_parameter": 1.98, "least_gruneisen_parameter_of_modes_from_50_cm-1": 1.98, "modes": [{"frequency_cm-1": 193, "symmetry": "T1u", "allowed_in": "infrared", "gruneisen_parameter": 2.75, "slope_cm-1_per_GPa": 2.9, "kinetic_energy_and_motion": "Co 79%, Ga 21%"}, {"frequency_cm-1": 225, "symmetry": "T2g", "allowed_in": "Raman", "gruneisen_parameter": 2.38, "slope_cm-1_per_GPa": 2.9, "kinetic_energy_and_motion": "Co 100%"}, {"frequency_cm-1": 252, "symmetry": "T1u", "allowed_in": "infrared", "gruneisen_parameter": 1.98, "slope_cm-1_per_GPa": 2.7, "kinetic_energy_and_motion": "Ga 50%, Co 50%"}], "bulk_modulus_GPa": 183}, "structure": {"cell": {"a": 5.674}, "sites": [["Co", "4a", 0, 0, 0], ["Co", "8c", 0.25, 0.25, 0.25], ["Ga", "4b", 0.5, 0.5, 0.5]], "relaxed_in": "r²SCAN", "starting_structure": "a calculated one from the Alexandria database"}, "ground_state": {"method": "r²SCAN", "program": "dft", "energy_above_hull_meV_per_atom": 11, "magnetic_order": "ferromagnetic"}, "notes_on_the_results": {"notes": ["If it's really a metal, free electrons largely hide the infrared lines.", "Its harmonic spectrum, by frozen waves, has a mode of 291i cm⁻¹ at L. Harmonic force constants are symmetric, but those from this crystal's frozen waves depart from that by up to 6.7 eV/Å², where under 0.01 is usual. So the waves' forces are unsound, perhaps because the electrons didn't keep one state as the atoms moved, and they don't show whether the crystal would distort. The same may have spoilt the numbers here. r²SCAN can invent an imaginary mode in a magnetic metal: in our test it gave a stable ferromagnet (hcp Co) a large one, in two programs. But 11% of the modes in its spectrum are imaginary, against 1% in that test.", "The remaining notes are on the crystal's structure and ground state.", "Learned potentials relaxed some other structures of this formula and put them higher, and DFT didn't calculate them, so one may still be lower."]}, "run_times": {"this_property": ["r²SCAN relaxation in a fixed cell, 3 runs (4 atoms, 17×17×17 k-mesh, spin-polarised, 1 step): 6 to 8 s each on 16 vCPUs (AMD EPYC), summing to 21 s.", "r²SCAN finite-difference Γ-point phonons with their ground state, 3 runs (4 atoms, 16×16×16 k-mesh, spin-polarised): 1.9 to 2.4 min each on 16 vCPUs, summing to 6.4 min.", "Together these used 1.8 vCPU-hours."]}}